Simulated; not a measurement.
{"material": "amorphous Hf₅₇Al₄₃ oxide", "family": "amorphous high-κ oxides", "design": {"base": "Hf", "second": "Al", "second_percent": 43, "third": null, "third_percent": 0, "fourth": null, "fourth_percent": 0, "nitrogen": 0}, "nominal_atomic_percent": {"Al": 15.44, "Hf": 20.47, "O": 64.09}, "method": "One cell of this glass, which learned potentials quenched from the melt and DFT then relaxed. One cell's values scatter about the glass's. Springs kept the hot anions from pairing. So fast a quench leaves more disorder than a real glass has, and the composition may really crystallise or unmix. VASP then calculated the cells in r²SCAN+rVV10 at one k-point, without spin. A cell counts as relaxed if no force is over 0.15 eV/Å. A learned potential proposes how the ions follow a strain or a field, and directions in which it slides are pinned. That can leave one cell's modulus a fifth too high. The moduli are Voigt's averages, an upper bound. Neighbours are counted within 1.32 times the cation's usual distance to its three nearest anions, and their means are over the cations. The mean bond length averages each kind of bond's median. The formation energy is from the elements' crystals and molecules, whose runs had their own cutoff and k-meshes, with no correction. The electrons' responses are plain r²SCAN's. The spectrum is of independent electrons on a finer mesh, with the empty bands raised by HSE06's shift. Tauc's line is fitted where α is 30,000 to 200,000 per cm, and no gap is given where it ends well below the cells' lowest transitions. The index is at 633 nm, from ε∞ in a finite field, with that spectrum's dispersion.", "check_against_measurements": {"summary": "Against measurements on dense films and bulk glasses of oxides and oxynitrides, this method's mean error, and its root-mean-square error in a change, were: density 1% low and 5% (45 cases); Young's modulus 18% low and 21% (29 cases); index 1% high and 3% (34 cases); dielectric constant κ 3% low and 37% (76 cases); Tauc gap 13% low and 23% (31 cases, and 1 with no value). Over amorphous materials of all sorts, they were 1% high and 2% for 50 bond lengths, and 1% high and 13% for 53 coordination numbers. No formation energy or thermal conductivity was compared.", "properties": {"density": {"bar": "met", "least_change_taken_as_resolved": "12%"}, "Young's modulus": {"bar": "missed, with an error in a change of 21% (23% among films), against a bar of 11% and 64% for predicting no change", "least_change_taken_as_resolved": "26%"}, "refractive index": {"bar": "missed, with an error in a change of 4.1% among films, against a bar of 3.5% and 19% for predicting no change", "least_change_taken_as_resolved": "7%"}, "dielectric constant κ": {"bar": "missed, with an error in a change of 37% (45% among films), against a bar of 15% and 90% for predicting no change", "least_change_taken_as_resolved": "57%"}, "Tauc gap": {"bar": "missed, with an error in a change of 23%, against a bar of 9% and 39% for predicting no change", "least_change_taken_as_resolved": "26%"}, "mean bond length": {"bar": "missed, with an error in a change of 2.7% among films, against a bar of 2% and 22% for predicting no change", "least_change_taken_as_resolved": "4%"}, "mean coordination number": {"bar": "missed, with an error in a change of 13% (15% among films), against a bar of 10% and 69% for predicting no change", "least_change_taken_as_resolved": "17%"}}}, "atoms_in_the_cell": {"Al": 16, "Hf": 21, "O": 66}, "density_g_per_cm3": 7.237, "youngs_modulus_gpa": 141.789, "mean_coordination": 5.649, "mean_bond_length_angstrom": 2.002, "formation_energy_ev_per_atom": -3.522, "static_dielectric_constant": 14.38, "refractive_index": 1.942, "tauc_gap_ev": 5.758, "bulk_modulus_gpa": 117.003, "shear_modulus_gpa": 54.617, "electronic_dielectric_constant": 3.679, "hse06_gap_between_levels_at_gamma_ev": 5.433, "failures": [], "structure_from_the_learned_potential": {"cubic_cell_side_angstrom": 10.655, "positions_angstrom": {"Al": [[5.259, 2.914, 3.852], [1.001, 9.649, 9.918], [10.122, 2.342, 10.506], [6.933, 1.881, 6.374], [3.071, 4.936, 7.315], [0.11, 2.04, 3.101], [6.539, 9.532, 7.168], [3.605, 1.911, 6.3], [7.825, 2.45, 3.232], [1.717, 2.403, 8.518], [6.133, 4.884, 5.948], [10.053, 2.01, 5.91], [4.995, 1.325, 8.67], [8.951, 4.864, 4.773], [0.784, 9.284, 2.469], [9.734, 0.667, 8.086]], "Hf": [[7.798, 3.716, 8.741], [8.467, 10.227, 4.45], [5.437, 3.194, 0.392], [8.711, 7.28, 6.802], [5.375, 6.373, 8.83], [1.535, 7.317, 4.78], [5.562, 8.312, 4.479], [5.869, 0.075, 2.292], [4.092, 5.882, 3.044], [2.718, 5.037, 10.419], [7.084, 5.578, 1.783], [8.975, 10.595, 1.108], [1.15, 10.029, 6.385], [6.461, 9.151, 10.167], [1.313, 7.234, 7.981], [8.667, 6.906, 10.063], [1.196, 4.119, 4.986], [2.746, 1.343, 0.715], [2.91, 0.306, 3.795], [0.167, 5.676, 2.262], [3.356, 8.505, 0.481]], "O": [[0.939, 2.082, 4.807], [7.641, 8.437, 8.174], [1.375, 9.448, 4.39], [7.003, 3.669, 6.837], [3.889, 2.056, 4.458], [5.273, 4.7, 1.876], [2.774, 3.527, 6.239], [3.265, 3.385, 0.766], [2.114, 4.096, 8.674], [7.483, 5.793, 8.522], [1.473, 1.09, 2.429], [9.583, 3.637, 9.516], [4.026, 0.952, 2.196], [5.116, 4.568, 4.498], [9.95, 3.835, 5.842], [1.751, 5.824, 6.371], [9.253, 1.847, 4.225], [6.704, 6.913, 0.061], [0.352, 3.792, 3.026], [4.564, 1.423, 10.432], [0.783, 7.516, 2.795], [8.116, 4.316, 3.248], [2.179, 5.44, 3.701], [6.309, 2.523, 9.244], [5.257, 1.716, 6.902], [4.81, 4.835, 9.876], [3.237, 1.645, 8.154], [5.898, 10.385, 8.594], [9.075, 6.205, 1.284], [2.312, 8.433, 6.76], [7.796, 0.722, 2.75], [2.561, 9.356, 2.124], [3.644, 7.443, 4.308], [1.632, 7.99, 9.862], [7.286, 4.21, 0.282], [7.715, 5.814, 5.648], [3.082, 6.27, 8.622], [0.194, 9.753, 0.784], [9.813, 9.878, 2.959], [8.556, 1.864, 7.343], [0.946, 5.272, 0.539], [9.988, 6.827, 8.523], [4.739, 8.121, 9.519], [0.466, 1.722, 7.474], [8.49, 8.788, 0.011], [6.948, 9.277, 3.34], [10.378, 5.875, 4.437], [9.376, 0.843, 9.833], [1.166, 2.022, 10.172], [3.39, 6.556, 1.182], [9.884, 0.104, 6.065], [0.268, 9.882, 8.34], [5.619, 8.249, 6.435], [8.207, 8.473, 5.385], [6.991, 0.143, 0.522], [4.855, 5.424, 7.055], [5.978, 6.778, 3.131], [0.004, 7.86, 6.283], [4.681, 10.015, 3.986], [9.716, 1.933, 1.531], [6.1, 2.401, 2.292], [2.606, 10.292, 10.248], [7.121, 0.088, 6.017], [6.737, 2.374, 4.662], [2.747, 0.4, 5.894], [5.164, 9.187, 1.12]]}}, "structure_relaxed_by_dft": {"cubic_cell_side_angstrom": 10.631, "positions_angstrom": {"Al": [[5.245, 2.904, 3.822], [0.994, 9.61, 9.894], [10.092, 2.365, 10.495], [6.911, 1.875, 6.355], [3.062, 4.923, 7.295], [0.103, 2.026, 3.103], [6.54, 9.496, 7.159], [3.6, 1.907, 6.308], [7.816, 2.448, 3.209], [1.704, 2.41, 8.509], [6.113, 4.866, 5.915], [10.024, 1.997, 5.905], [4.984, 1.305, 8.664], [8.928, 4.851, 4.756], [0.801, 9.282, 2.475], [9.7, 0.655, 8.078]], "Hf": [[7.77, 3.72, 8.716], [8.44, 10.207, 4.434], [5.425, 3.187, 0.372], [8.677, 7.25, 6.79], [5.347, 6.387, 8.763], [1.552, 7.31, 4.777], [5.584, 8.287, 4.491], [5.843, 0.081, 2.281], [4.081, 5.876, 3.033], [2.728, 5.035, 10.391], [7.058, 5.584, 1.761], [8.957, 10.565, 1.11], [1.143, 10.021, 6.373], [6.46, 9.131, 10.149], [1.294, 7.204, 7.955], [8.651, 6.888, 10.036], [1.196, 4.106, 4.973], [2.739, 1.327, 0.715], [2.909, 0.316, 3.806], [0.163, 5.67, 2.269], [3.353, 8.488, 0.471]], "O": [[0.941, 2.053, 4.802], [7.657, 8.443, 8.177], [1.376, 9.443, 4.379], [6.984, 3.662, 6.815], [3.88, 2.062, 4.469], [5.256, 4.691, 1.858], [2.753, 3.507, 6.241], [3.267, 3.366, 0.734], [2.087, 4.108, 8.652], [7.464, 5.804, 8.47], [1.452, 1.065, 2.425], [9.567, 3.646, 9.476], [4.014, 0.996, 2.222], [5.104, 4.558, 4.466], [9.922, 3.818, 5.825], [1.741, 5.804, 6.353], [9.227, 1.825, 4.223], [6.686, 6.905, 0.044], [0.361, 3.778, 3.03], [4.576, 1.379, 10.436], [0.796, 7.51, 2.794], [8.109, 4.304, 3.227], [2.179, 5.426, 3.686], [6.287, 2.511, 9.212], [5.247, 1.706, 6.899], [4.811, 4.834, 9.828], [3.232, 1.661, 8.17], [5.891, 10.353, 8.574], [9.051, 6.202, 1.289], [2.285, 8.407, 6.728], [7.773, 0.715, 2.747], [2.577, 9.359, 2.115], [3.656, 7.424, 4.315], [1.623, 7.953, 9.84], [7.273, 4.219, 0.247], [7.683, 5.797, 5.615], [3.089, 6.268, 8.586], [0.203, 9.729, 0.788], [9.803, 9.867, 2.963], [8.531, 1.847, 7.32], [0.954, 5.247, 0.555], [9.96, 6.788, 8.496], [4.72, 8.118, 9.498], [0.47, 1.695, 7.463], [8.492, 8.767, 0.031], [6.938, 9.25, 3.313], [10.358, 5.858, 4.429], [9.354, 0.859, 9.821], [1.156, 2.027, 10.166], [3.386, 6.546, 1.171], [9.846, 0.091, 6.054], [0.251, 9.848, 8.328], [5.615, 8.176, 6.474], [8.124, 8.45, 5.387], [6.988, 0.146, 0.52], [4.83, 5.38, 7.019], [5.971, 6.774, 3.118], [10.615, 7.84, 6.262], [4.673, 9.976, 3.98], [9.67, 1.953, 1.544], [6.106, 2.405, 2.267], [2.596, 10.264, 10.202], [7.082, 0.08, 5.993], [6.719, 2.363, 4.639], [2.763, 0.39, 5.911], [5.151, 9.174, 1.116]]}}, "run_times": ["melt and quench on the learned potential PET-MAD-S 1.6 (with VASP's single points, to correct its pressure), 4 runs (103 atoms): 2,897 to 6,478 s each on 4 vCPUs (AMD EPYC, Intel Xeon).", "r²SCAN+rVV10 relaxation in VASP, 6 runs (103 atoms): 232 to 1,431 s each on 16 vCPUs (AMD EPYC, Intel Xeon).", "r²SCAN response to a field in VASP, 4 runs (103 atoms): 755 to 1,940 s each on 16 vCPUs (AMD EPYC, Intel Xeon).", "r²SCAN+rVV10 force constants in VASP, 4 runs (103 atoms): 427 to 759 s each on 16 vCPUs (AMD EPYC, Intel Xeon).", "r²SCAN+rVV10 elastic constants in VASP, 6 runs (103 atoms): 656 to 1,142 s each on 16 vCPUs (AMD EPYC, Intel Xeon).", "HSE06 levels in VASP, 4 runs (103 atoms): 126 to 243 s each on 16 vCPUs (AMD EPYC, Intel Xeon).", "r²SCAN optical spectrum in VASP, 4 runs (103 atoms): 424 to 950 s each on 16 vCPUs (AMD EPYC, Intel Xeon).", "melt and quench on the learned potential PET-MAD-S 1.6, 2 runs (103 atoms): 4,311 to 4,903 s each on 4 vCPUs (Intel Xeon)."]}